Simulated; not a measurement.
{"formula": "RhBi2", "space_group": "P-1", "property": "electric field gradients and quadrupole couplings", "method": {"name": "r²SCAN+rVV10", "program": "dft", "known_error": "In our tests on 74 crystals, 83 quadrupole couplings of various elements lay typically 10% from the measured ones, and within 25% four times in five, though small ones can be far off."}, "notes": ["The gradients are for atoms at rest. Vzz is the tensor's principal value of largest size. A coupling is the size of eQVzz/h, for the isotope's tabulated quadrupole moment Q (Stone, IAEA, INDC(NDS)-0833, 2021, and for Bi arXiv:2503.19488). A site's number counts its element's sites in the structure's order. The gradients are calculated with harder PAW data than usual, which can change the gradients at elements other than Bi by about a tenth.", "Spin–orbit coupling is left out, which can move the gradients at and beside Bi. In our tests it moved some heavy elements' by next to nothing, and Bi's in Bi₂Se₃ by over half.", "The remaining notes are on the crystal's structure and ground state.", "A real form can lie above another if it is made at high pressure or temperature. DFT can also misrank two forms, as r²SCAN puts rutile above anatase, and hcp Co above bcc."], "caution": "Some of these results are doubtful; see the notes after them.", "structure": {"cell": {"a": 6.799, "b": 7.055, "c": 7.086, "alpha": 104.74, "beta": 100.06, "gamma": 105.83}, "sites": [["Rh", "2i", 0.0423, 0.0385, 0.2149], ["Rh", "2i", 0.0436, 0.5959, 0.2177], ["Bi", "2i", 0.2186, 0.4349, 0.5116], ["Bi", "2i", 0.2378, 0.951, 0.5329], ["Bi", "2i", 0.2475, 0.8103, 0.9894], ["Bi", "2i", 0.2615, 0.3328, 0.0461]], "relaxed_in": "r²SCAN+rVV10", "starting_structure": "a measured one from the Crystallography Open Database"}, "values": {"sites": {"Rh1": {"Vzz_1e21_V_per_m2": -3.65, "asymmetry": 0.41}, "Rh2": {"Vzz_1e21_V_per_m2": -2.17, "asymmetry": 0.49}, "Bi1": {"Vzz_1e21_V_per_m2": 17.3, "asymmetry": 0.6, "Vzz_axis": "at 81° to its shortest bond (to Rh)", "isotope": "209Bi", "quadrupole_coupling_size_MHz": 177, "highest_NQR_line_MHz": 28.6}, "Bi2": {"Vzz_1e21_V_per_m2": -52.9, "asymmetry": 0.13, "Vzz_axis": "at 35° to its shortest bond (to Rh)", "isotope": "209Bi", "quadrupole_coupling_size_MHz": 539, "highest_NQR_line_MHz": 89.8}, "Bi3": {"Vzz_1e21_V_per_m2": 20.8, "asymmetry": 0.36, "Vzz_axis": "at 70° to its shortest bond (to Rh)", "isotope": "209Bi", "quadrupole_coupling_size_MHz": 212, "highest_NQR_line_MHz": 35.0}, "Bi4": {"Vzz_1e21_V_per_m2": 25.0, "asymmetry": 0.81, "Vzz_axis": "at 83° to its shortest bond (to Rh)", "isotope": "209Bi", "quadrupole_coupling_size_MHz": 255, "highest_NQR_line_MHz": 40.1}}}, "ground_state": {"method": "r²SCAN+rVV10", "program": "dft", "energy_above_hull_meV_per_atom": 20, "magnetic_order": "none"}, "notes_on_the_results": {"notes": ["By Löwdin's projections, Bi2's p orbital along the axis of Vzz holds 1.16 electrons, and the two across it 0.96 each on average; Bi3's p orbital along the axis of Vzz holds 0.98 electrons, and the two across it 1.04 each on average; Bi4's p orbital along the axis of Vzz holds 0.95 electrons, and the two across it 1.05 each on average. These counts move charge from anions to cations, so they compare only between sites with like neighbours, and to about 0.03 electron. In our tests such counts followed large changes of a gradient, but not always those of about 10%.", "At Rh1 and Rh2, a coarser mesh of k-points may change the gradient by up to a quarter, or by 0.04 × 10²¹ V/m² where it is small.", "Where the asymmetry is near 1, Vzz's sign and axis say little.", "The remaining notes are on the crystal's structure and ground state.", "The crystal lies 20 meV per atom above another structure of this formula, a measured one (COD 1540264) in space group P2_1/c."]}, "run_times": {"this_property": ["r²SCAN+rVV10 single point with electric field gradients, 2 runs (12 atoms, 800 eV cutoff): 74 s (336 k-points) and 2.2 min (720 k-points) on 16 vCPUs (AMD EPYC).", "r²SCAN+rVV10 single point (12 atoms, 336 k-points): 46 s on 16 vCPUs (AMD EPYC).", "Together these used 68 vCPU-minutes."]}}